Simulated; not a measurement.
{"formula": "HfZrC2", "space_group": "P4/mmm", "property": "phonon-limited electrical resistivity", "method": {"name": "Harmonic phonons and their coupling to the electrons by linear response in r²SCAN, without spin–orbit coupling, and then the Boltzmann equation, whose result our own script scales to the converged plasma energy", "program": "dft", "known_error": "In our tests it gave 0.35 to 1.6 times the measured resistivities of 37 compounds, and typically 0.85 times."}, "notes": ["Hf and Zr are ordered here on sites with like surroundings, over which a real sample may mix them at random. The resistivity is the ordered model's. Scattering by disorder is left out, and can far outweigh the phonons', so the disordered alloy's may be many times higher.", "The mesh of phonons stands for a supercell 13 Å wide. The electrons' smearing of 0.4 eV, with which the phonons were calculated, can hide a weak charge-density wave. For the sums over the Fermi surface, the phonons and their coupling were interpolated onto a much denser mesh.", "The resistivity that is given without an axis is the inverse of the conductivity's mean over directions, the mean free path is a mean too, and the plasma energy a root mean square.", "In our tests on 20 superconductors, λ in r²SCAN was typically 1.5 times the value inferred from experiment."], "caution": "Some of these results are doubtful; see the notes after them.", "values": {"resistivity_300K_microohm_cm": 16, "resistivity_by_axis_300K_microohm_cm": {"a": 17, "c": 16}, "resistivity_rise_300K_percent_per_K": 0.51, "resistivity_77K_microohm_cm": 1.0, "resistivity_of_8nm_wire_along_best_of_three_axes_300K_microohm_cm": 40, "current_weighted_mean_free_path_300K_nm": 22, "drude_lifetime_300K_fs": 27, "electronic_thermal_conductivity_by_wiedemann_franz_300K_W_per_m_K": 44, "plasma_energy_eV": 3.3, "plasma_energy_by_axis_eV": {"a": 3.3, "c": 3.4}, "root_mean_square_fermi_speed_1e6_m_per_s": 0.67, "states_of_both_spins_at_fermi_level_per_eV_per_atom": 0.12, "electron_phonon_coupling_lambda": 0.19, "transport_electron_phonon_coupling": 0.21, "phonon_energy_below_which_half_of_the_transport_coupling_lies_meV": 56, "phonon_energy_below_which_half_of_the_resistivity_at_77K_lies_meV": 18}, "structure": {"cell": {"a": 3.306, "c": 4.676}, "sites": [["Hf", "1a", 0, 0, 0], ["Zr", "1d", 0.5, 0.5, 0.5], ["C", "1b", 0, 0, 0.5], ["C", "1c", 0.5, 0.5, 0]], "relaxed_in": "r²SCAN", "starting_structure": "a calculated one from the Materials Project"}, "ground_state": {"method": "r²SCAN", "program": "dft", "energy_above_hull_meV_per_atom": 5, "magnetic_order": "none"}, "notes_on_the_results": {"notes": ["In μΩ cm, the resistivity is 1207 times the transport coupling, λ_tr, over the square of the plasma energy in eV, times 0.75 for how fully 300 K excites the phonons, and times 0.95 for the rest: the current favours the states that scatter least, and the bands change within kT of the Fermi level. The rise with temperature and the value at 77 K are by Ziman's formula, which at 77 K lay 10 to 80% above the full Boltzmann equation in our tests.", "The wire is a square one along c, the best of three directions at right angles, whose walls scatter every electron diffusely. Wires in other directions may differ: in our two tests on cubic metals, they gave up to 7% more in NiAl, and about twice as much in ReO₃.", "The mean free path isn't scaled to the converged plasma energy, and its convergence with the mesh for the Fermi surface wasn't checked. With an eighth of the points on the mesh for the Fermi surface, the resistivity comes out within 1%, and the wire's differs by 2%. The full mesh's density of states is within 3% of the converged one. The phonons' own mesh wasn't refined."]}, "run_times": {"this_property": ["r²SCAN single point (4 atoms, 245 k-points): 3 s on 4 vCPUs (AMD EPYC 9R45).", "r²SCAN relaxation, 2 runs (4 atoms, 4 steps): 8 s (720 k-points) and 30 s (3,920 k-points) on 4 vCPUs (Intel Xeon).", "r²SCAN DFPT electron–phonon coupling with its ground state, Boltzmann resistivity and Eliashberg equations (4 atoms, 864 k-points, 32-point q-mesh, 10,976-point fine k- and q-mesh): 5.2 min on 16 vCPUs (AMD EPYC).", "Together these used 86 vCPU-minutes."]}}